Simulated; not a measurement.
{"fragment": "CH3CHCH", "formula": "C3H5", "face": "Al₃Ta(110)", "about": "Part of a network of reactions for the thermal atomic layer deposition of Al3Ta on itself. The slab was cut from the crystal at rev-vdW-DF2's lattice (a = 3.846, c = 8.550 Å), and is 8.1 Å thick, with its lowest 57% of atoms held and Al outermost. In rev-vdW-DF2 it had the lowest surface energy of 23 endings of 9 low-index faces that aren't polar, each in its smallest cell, at chemical potentials midway between those of the film's equilibria with its two neighbouring solids. In rev-vdW-DF2's tests of this slab with Cl, CO and an adatom, a finer k-mesh than the energies' moved an energy of adsorption by up to 0.01 eV (0.7%), a wider cell (where the site was the same) by 0.01 eV (0.6%), and more held layers by 0.04 eV (2.3%), where the percentages are of those energies' mean size.", "method": "Plane-wave PAW DFT. rev-vdW-DF2 made the structures and vibrations, from starts that learned potentials proposed, and r²SCAN+rVV10, optB88-vdW and RPBE are single points on those structures. optB88-vdW is close kin to rev-vdW-DF2, so their agreement shows little, and RPBE has no dispersion, so it binds large fragments too weakly. A star marks what is adsorbed. Each fragment is alone in its cell on a clean face, where a film that grows is crowded and rough. Energies are electronic, with no zero-point energy unless they say so. The slab is Al66Ta18, with its lowest 48 atoms held, in a cell of 1.40 nm² by 25 Å, with a dipole correction. Its k-mesh is 2×2 shifted for structures and 3×3 for energies, which are extrapolated from a Gaussian smearing of 0.2 eV. Each energy had a search for lower electronic states. rev-vdW-DF2's also tested for a magnet, and the other methods have spin only where it found one. Free molecules and solids were relaxed in rev-vdW-DF2 too, in cells and meshes of their own, and each method has one cutoff for them and the slab. Atoms count as bonded within 1.22 times the sum of their covalent radii plus 0.1 Å, and hollows of different stacking aren't told apart. Wavenumbers are with the slab held still, so by the reduced mass the stretch of a bond to one of its atoms is too low, by up to about half where that atom is much the lighter.", "search": "The learned potential PET-MAD relaxed 112 starts, which were made by docking it at random sites. It then tried 64 changes to the lowest. Another learned potential relaxed 144 more starts. DFT relaxed 5 of the proposed structures.", "known_errors": ["Against 9 binding energies of H, O and small molecules on Ru, Rh and Ir, derived from measurements, the mean absolute error was 0.33 eV (29% of the mean size) in rev-vdW-DF2, 0.49 (43%) in r²SCAN+rVV10, 0.33 (29%) in optB88-vdW and 0.29 (25%) in RPBE. In rev-vdW-DF2, all of them were too strong. RPBE's error is mostly that of NH₃ and two alkanes, which it binds too weakly or not at all. In rev-vdW-DF2, 7 differences between them of over 0.2 eV (0.61 on average) were 25% off, and 100% had the right sign. So rev-vdW-DF2 missed our pass mark (0.2 eV and 25%, with differences under 50% off and 85% right in sign). Trends between faces are barely tested. No measured case had a halogen, a precursor or a large ligand, or was on Mo or a compound.", "A random 75 early fragments were searched again, about three times as hard and from another seed. In rev-vdW-DF2 that found a state over 0.1 eV lower (3% of a mean formation energy) in 6 of them, by at most 0.8 eV. The larger ones among them had had about 50 to 65 starts on PET-MAD, where later ones have 112."], "formation_energy_eV": {"reaction": "3 CH4(g) → CH3CHCH* + 3.5 H2(g)", "rev-vdW-DF2": 2.6, "r²SCAN+rVV10": 2.92, "optB88-vdW": 2.53, "RPBE": 3.32, "range": "0.79 eV, 28% of their mean size (0.39 eV without RPBE)", "signs": "agree"}, "in_rev-vdW-DF2": {"bonded": "C to 2 Al; C to 1 Al", "bonds_to_the_slab_Å": {"C1–Al(s)": [2.04, 2.27], "C3–Al(s)": [2.48]}, "own_bonds_Å": {"C1–H2": 1.1, "C1–C3": 1.37, "C3–H4": 1.1, "C3–C5": 1.5, "C5–H6": 1.1, "C5–H7": 1.1, "C5–H8": 1.1}, "bader_charge_e": -0.95, "bader_charges_e": {"C1": -0.9, "H2": 0.01, "C3": -0.16, "H4": 0.03, "C5": 0.02, "H6": 0.01, "H7": 0.02, "H8": 0.01}, "work_function_eV": {"clean": 4.01, "with_it": 3.77}, "largest_move_of_a_slab_atom_Å": 0.16, "wavenumbers_cm-1": "50 65 147 197 218 243 290 576 718 900 975 1009 1037 1180 1275 1350 1414 1423 1500 2921 2950 2964 2967 3019", "poses_and_their_eV_above_it_on_the_structures_mesh": [["C to 2 Al; C to 1 Al", 0.0], ["C to 2 Al; C to 1 Al", 0.07], ["C to 2 Al", 0.15], ["C to 2 Al", 0.2], ["C to 2 Al and 1 Ta; C to 1 Al", 0.58]], "structure_Å": "C1 0.00 0.00 1.74; H2 0.01 -1.03 2.13; C3 0.82 0.88 2.40; H4 0.82 1.93 2.09; C5 1.67 0.56 3.59; H6 1.70 -0.52 3.79; H7 1.27 1.06 4.49; H8 2.70 0.93 3.46; Al(s) 1.49 0.39 0.07; Al(s) -1.23 0.37 0.16"}, "run_times": ["a search for a fragment's poses with the learned potential PET-MAD (92 atoms): 411 s on 16 vCPUs (AMD EPYC).", "relaxations with a learned potential, and not DFT (92 atoms): 22 s on one shared H100.", "rev-vdW-DF2 relaxation of a slab, 6 runs (84 to 92 atoms): 35 to 352 s each on 16 vCPUs (AMD EPYC, Intel Xeon).", "rev-vdW-DF2 single point on a slab, with a search for lower electronic states, 3 runs (84 to 92 atoms): 18 to 240 s each on 16 vCPUs (AMD EPYC).", "r²SCAN+rVV10 single point on a slab, with a search for lower electronic states, 2 runs (84 to 92 atoms): 126 to 189 s each on 16 vCPUs (AMD EPYC, Intel Xeon).", "optB88-vdW single point on a slab, with a search for lower electronic states, 2 runs (84 to 92 atoms): 29 to 46 s each on 16 vCPUs (AMD EPYC).", "RPBE single point on a slab, with a search for lower electronic states, 2 runs (84 to 92 atoms): 28 to 47 s each on 16 vCPUs (AMD EPYC).", "rev-vdW-DF2 force constants of an adsorbate by finite differences in the DFT code, 2 runs (92 atoms): 332 to 338 s each on 16 vCPUs (AMD EPYC)."]}